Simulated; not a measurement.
{"material": "amorphous Al₆₁Zr₃₂Nb₇ oxide", "family": "amorphous high-κ oxides", "design": {"base": "Al", "second": "Nb", "second_percent": 7, "third": "Zr", "third_percent": 32, "fourth": null, "fourth_percent": 0, "nitrogen": 0}, "nominal_atomic_percent": {"Al": 22.34, "Nb": 2.56, "O": 63.37, "Zr": 11.72}, "method": "One cell of this glass, which learned potentials quenched from the melt and DFT then relaxed. One cell's values scatter about the glass's. Springs kept the hot anions from pairing. So fast a quench leaves more disorder than a real glass has, and the composition may really crystallise or unmix. VASP then calculated the cells in r²SCAN+rVV10 at one k-point, without spin. A cell counts as relaxed if no force is over 0.15 eV/Å. A learned potential proposes how the ions follow a strain or a field, and directions in which it slides are pinned. That can leave one cell's modulus a fifth too high. The moduli are Voigt's averages, an upper bound. Neighbours are counted within 1.32 times the cation's usual distance to its three nearest anions, and their means are over the cations. The mean bond length averages each kind of bond's median. The formation energy is from the elements' crystals and molecules, whose runs had their own cutoff and k-meshes, with no correction. The electrons' responses are plain r²SCAN's. The spectrum is of independent electrons on a finer mesh, with the empty bands raised by HSE06's shift. Tauc's line is fitted where α is 30,000 to 200,000 per cm, and no gap is given where it ends well below the cells' lowest transitions. The index is at 633 nm, from ε∞ in a finite field, with that spectrum's dispersion.", "check_against_measurements": {"summary": "Against measurements on dense films and bulk glasses of oxides and oxynitrides, this method's mean error, and its root-mean-square error in a change, were: density 1% low and 5% (45 cases); Young's modulus 18% low and 21% (29 cases); index 1% high and 3% (34 cases); dielectric constant κ 3% low and 37% (76 cases); Tauc gap 13% low and 23% (31 cases, and 1 with no value). Over amorphous materials of all sorts, they were 1% high and 2% for 50 bond lengths, and 1% high and 13% for 53 coordination numbers. No formation energy or thermal conductivity was compared.", "properties": {"density": {"bar": "met", "least_change_taken_as_resolved": "12%"}, "Young's modulus": {"bar": "missed, with an error in a change of 21% (23% among films), against a bar of 11% and 64% for predicting no change", "least_change_taken_as_resolved": "26%"}, "refractive index": {"bar": "missed, with an error in a change of 4.1% among films, against a bar of 3.5% and 19% for predicting no change", "least_change_taken_as_resolved": "7%"}, "dielectric constant κ": {"bar": "missed, with an error in a change of 37% (45% among films), against a bar of 15% and 90% for predicting no change", "least_change_taken_as_resolved": "57%"}, "Tauc gap": {"bar": "missed, with an error in a change of 23%, against a bar of 9% and 39% for predicting no change", "least_change_taken_as_resolved": "26%"}, "mean bond length": {"bar": "missed, with an error in a change of 2.7% among films, against a bar of 2% and 22% for predicting no change", "least_change_taken_as_resolved": "4%"}, "mean coordination number": {"bar": "missed, with an error in a change of 13% (15% among films), against a bar of 10% and 69% for predicting no change", "least_change_taken_as_resolved": "17%"}}}, "known_limit": "In the comparison with measurements, five of nine films with much La or Zr had a calculated κ of 1.6 to 1.8 times the measured one, though two of LaLuO₃ had a third too little. So a rise in κ that comes from adding either may not be real.", "atoms_in_the_cell": {"Al": 23, "Nb": 3, "O": 66, "Zr": 12}, "density_g_per_cm3": 4.113, "youngs_modulus_gpa": 116.971, "mean_coordination": 5.263, "mean_bond_length_angstrom": 1.945, "formation_energy_ev_per_atom": -3.328, "bulk_modulus_gpa": 123.675, "shear_modulus_gpa": 43.569, "failures": [], "structure_from_the_learned_potential": {"cubic_cell_side_angstrom": 10.713, "positions_angstrom": {"Al": [[6.567, 4.013, 3.42], [3.586, 5.143, 5.812], [10.654, 1.972, 7.627], [9.232, 3.685, 1.623], [6.101, 6.115, 7.285], [5.99, 7.157, 10.161], [10.107, 10.54, 10.019], [3.895, 8.331, 7.92], [8.515, 7.142, 8.621], [10.069, 0.591, 4.961], [2.838, 9.694, 3.059], [5.203, 3.092, 5.887], [8.272, 3.127, 5.867], [8.425, 1.503, 3.082], [0.493, 0.943, 2.417], [2.576, 6.498, 3.332], [1.996, 10.579, 8.871], [1.74, 9.45, 6.052], [7.37, 9.896, 9.686], [8.723, 6.422, 1.058], [7.655, 6.244, 4.627], [10.612, 5.674, 3.738], [9.173, 9.823, 7.128]], "Nb": [[6.146, 9.215, 5.322], [0.651, 4.503, 6.875], [5.918, 1.998, 8.314]], "O": [[9.262, 7.998, 1.919], [9.43, 10.54, 3.378], [0.688, 9.336, 9.429], [3.484, 3.491, 5.224], [3.571, 5.726, 1.966], [0.857, 1.247, 4.305], [4.001, 10.473, 1.958], [8.736, 10.483, 8.704], [0.04, 9.429, 5.451], [9.654, 5.3, 2.259], [7.175, 8.162, 9.178], [6.711, 7.062, 5.892], [3.789, 6.265, 4.562], [6.017, 0.255, 9.03], [9.385, 3.275, 7.251], [1.589, 4.876, 3.266], [7.028, 7.232, 1.023], [6.409, 8.449, 3.451], [4.523, 7.52, 0.413], [8.671, 10.027, 0.279], [0.509, 3.528, 8.734], [1.981, 6.583, 9.77], [10.125, 3.426, 0.124], [9.436, 6.576, 10.073], [6.816, 2.792, 6.806], [3.492, 9.485, 9.168], [6.492, 5.779, 3.259], [1.139, 9.864, 2.622], [5.424, 1.579, 0.736], [9.881, 2.234, 2.449], [9.248, 6.919, 4.335], [4.933, 3.07, 9.375], [5.964, 2.656, 4.372], [2.774, 10.066, 4.788], [7.773, 9.752, 6.038], [8.047, 4.726, 0.423], [10.587, 4.729, 5.238], [7.574, 5.693, 8.212], [2.068, 0.118, 7.096], [7.774, 4.475, 4.852], [10.337, 5.76, 7.924], [2.796, 1.033, 9.989], [7.504, 2.829, 9.441], [4.527, 1.788, 6.924], [6.19, 9.591, 0.383], [0.428, 1.023, 9.004], [7.126, 0.439, 2.561], [1.233, 2.624, 6.554], [8.714, 1.819, 4.798], [2.169, 8.135, 7.211], [5.091, 3.584, 2.231], [7.594, 3.068, 2.268], [3.421, 1.757, 3.556], [0.991, 7.169, 3.699], [9.584, 8.182, 7.694], [4.923, 6.946, 8.454], [5.548, 5.342, 10.456], [3.413, 8.064, 2.871], [2.259, 5.407, 6.926], [0.194, 0.688, 0.641], [9.96, 0.649, 6.702], [5.144, 4.806, 6.589], [5.454, 10.694, 4.541], [4.845, 8.962, 6.609], [2.679, 3.904, 0.368], [1.688, 2.185, 1.829]], "Zr": [[9.172, 4.318, 9.263], [5.259, 1.338, 2.839], [2.591, 1.491, 5.445], [0.731, 7.488, 8.595], [2.923, 3.591, 2.51], [5.187, 7.125, 2.364], [1.225, 2.357, 10.538], [6.273, 3.519, 0.301], [7.633, 9.309, 1.813], [10.36, 8.631, 3.521], [4.448, 10.654, 0.002], [3.5, 5.681, 10.62]]}}, "structure_relaxed_by_dft": {"cubic_cell_side_angstrom": 10.719, "positions_angstrom": {"Al": [[6.569, 4.023, 3.427], [3.581, 5.143, 5.833], [10.654, 1.966, 7.628], [9.232, 3.677, 1.625], [6.106, 6.124, 7.287], [5.996, 7.17, 10.167], [10.117, 10.547, 10.026], [3.893, 8.331, 7.918], [8.52, 7.143, 8.629], [10.077, 0.568, 4.965], [2.844, 9.696, 3.054], [5.201, 3.095, 5.905], [8.272, 3.123, 5.871], [8.424, 1.501, 3.089], [0.509, 0.952, 2.408], [2.586, 6.497, 3.334], [1.999, 10.585, 8.872], [1.756, 9.456, 6.041], [7.372, 9.905, 9.709], [8.721, 6.419, 1.068], [7.664, 6.245, 4.63], [10.62, 5.677, 3.739], [9.157, 9.832, 7.15]], "Nb": [[6.144, 9.225, 5.326], [0.639, 4.494, 6.883], [5.93, 1.998, 8.329]], "O": [[9.262, 7.993, 1.924], [9.411, 10.519, 3.388], [0.687, 9.339, 9.421], [3.48, 3.486, 5.263], [3.565, 5.734, 1.959], [0.85, 1.238, 4.295], [4.004, 10.482, 1.964], [8.735, 10.504, 8.722], [0.063, 9.433, 5.435], [9.656, 5.297, 2.263], [7.182, 8.168, 9.191], [6.715, 7.065, 5.889], [3.791, 6.251, 4.57], [6.021, 0.246, 9.045], [9.389, 3.273, 7.249], [1.589, 4.875, 3.272], [7.03, 7.231, 1.03], [6.397, 8.462, 3.456], [4.521, 7.54, 0.406], [8.69, 10.021, 0.286], [0.505, 3.517, 8.729], [1.983, 6.597, 9.756], [10.147, 3.447, 0.133], [9.418, 6.569, 10.087], [6.818, 2.787, 6.806], [3.491, 9.486, 9.167], [6.509, 5.785, 3.259], [1.146, 9.876, 2.614], [5.431, 1.574, 0.737], [9.876, 2.212, 2.432], [9.258, 6.924, 4.34], [4.941, 3.086, 9.379], [5.942, 2.673, 4.375], [2.79, 10.078, 4.779], [7.775, 9.754, 6.043], [8.047, 4.713, 0.439], [10.586, 4.743, 5.243], [7.571, 5.699, 8.222], [2.071, 0.117, 7.095], [7.776, 4.477, 4.863], [10.333, 5.762, 7.942], [2.806, 1.031, 9.993], [7.512, 2.822, 9.441], [4.534, 1.787, 6.945], [6.201, 9.596, 0.401], [0.437, 1.021, 9.005], [7.128, 0.444, 2.561], [1.217, 2.623, 6.544], [8.724, 1.814, 4.805], [2.18, 8.141, 7.197], [5.103, 3.595, 2.22], [7.601, 3.067, 2.293], [3.418, 1.776, 3.552], [1.0, 7.172, 3.676], [9.583, 8.192, 7.701], [4.924, 6.95, 8.455], [5.557, 5.361, 10.474], [3.426, 8.066, 2.884], [2.239, 5.419, 6.929], [0.207, 0.69, 0.633], [9.967, 0.635, 6.707], [5.144, 4.81, 6.606], [5.467, 0.0, 4.55], [4.845, 8.96, 6.609], [2.692, 3.912, 0.351], [1.685, 2.201, 1.822]], "Zr": [[9.173, 4.314, 9.275], [5.261, 1.342, 2.841], [2.591, 1.5, 5.441], [0.736, 7.49, 8.574], [2.927, 3.606, 2.491], [5.198, 7.129, 2.352], [1.235, 2.367, 10.534], [6.26, 3.527, 0.304], [7.648, 9.318, 1.829], [10.375, 8.634, 3.513], [4.447, 10.646, 10.717], [3.5, 5.701, 10.612]]}}, "run_times": ["melt and quench on the learned potential PET-MAD-S 1.6 (with VASP's single points, to correct its pressure), 6 runs (98 to 104 atoms): 6,893 to 7,285 s each on 4 vCPUs (AMD EPYC).", "r²SCAN+rVV10 relaxation in VASP, 6 runs (98 to 104 atoms): 303 to 701 s each on 16 vCPUs (AMD EPYC, Intel Xeon).", "r²SCAN response to a field in VASP, 4 runs (98 to 104 atoms): 805 to 1,572 s each on 16 vCPUs (AMD EPYC, Intel Xeon).", "r²SCAN+rVV10 force constants in VASP, 4 runs (98 to 104 atoms): 508 to 655 s each on 16 vCPUs (AMD EPYC, Intel Xeon).", "r²SCAN+rVV10 elastic constants in VASP, 6 runs (98 to 104 atoms): 632 to 1,185 s each on 16 vCPUs (AMD EPYC, Intel Xeon).", "HSE06 levels in VASP, 4 runs (98 to 104 atoms): 179 to 333 s each on 16 vCPUs (AMD EPYC, Intel Xeon).", "r²SCAN optical spectrum in VASP, 4 runs (98 to 104 atoms): 473 to 552 s each on 16 vCPUs (AMD EPYC, Intel Xeon)."]}